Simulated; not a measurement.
{"formula": "Mg4Te3S", "space_group": "Pmm2", "property": "electric field gradients and quadrupole couplings", "method": {"name": "r²SCAN+rVV10", "program": "dft", "known_error": "In our tests on 74 crystals, 83 quadrupole couplings of various elements lay typically 10% from the measured ones, and within 25% four times in five, though small ones can be far off."}, "notes": ["The gradients are for atoms at rest. Vzz is the tensor's principal value of largest size. A coupling is the size of eQVzz/h, for the isotope's tabulated quadrupole moment Q (Stone, IAEA, INDC(NDS)-0833, 2021). A site's number counts its element's sites in the structure's order.", "Spin–orbit coupling is left out, which can move the gradients at and beside Te. In our tests it moved some heavy elements' by next to nothing, and Bi's in Bi₂Se₃ by over half.", "The remaining notes are on the crystal's structure and ground state.", "The gap in r²SCAN+rVV10 is typically 20 to 30% too narrow, by our tests."], "caution": "Some of these results are doubtful; see the notes after them.", "structure": {"cell": {"a": 4.413, "b": 8.891, "c": 6.171}, "sites": [["Mg", "1a", 0, 0, 0], ["Mg", "1b", 0, 0.5, 0.0623], ["Mg", "2h", 0.5, 0.2737, 0.4969], ["Te", "1c", 0.5, 0, 0.2703], ["Te", "2g", 0, 0.2645, 0.7666], ["S", "1d", 0.5, 0.5, 0.2635]], "relaxed_in": "r²SCAN+rVV10", "starting_structure": "a calculated one from the Materials Project"}, "values": {"sites": {"Mg1": {"Vzz_1e21_V_per_m2": -0.167, "asymmetry": 0.12, "Vzz_axis": "along b", "isotope": "25Mg", "quadrupole_coupling_size_MHz": 0.804, "highest_NQR_line_MHz": 0.241}, "Mg2": {"Vzz_1e21_V_per_m2": -0.52, "asymmetry": 0.27, "Vzz_axis": "along a", "isotope": "25Mg", "quadrupole_coupling_size_MHz": 2.51, "highest_NQR_line_MHz": 0.741}, "Mg3": {"Vzz_1e21_V_per_m2": -0.56, "asymmetry": 0.37, "Vzz_axis": "towards a neighbouring S", "isotope": "25Mg", "quadrupole_coupling_size_MHz": 2.71, "highest_NQR_line_MHz": 0.794}, "Te1": {"Vzz_1e21_V_per_m2": 6.32, "asymmetry": 0.07}, "Te2": {"Vzz_1e21_V_per_m2": 5.37, "asymmetry": 0.21}, "S": {"Vzz_1e21_V_per_m2": 2.34, "asymmetry": 0.95, "isotope": "33S", "quadrupole_coupling_size_MHz": 3.92, "highest_NQR_line_MHz": 2.24}}}, "ground_state": {"method": "r²SCAN+rVV10", "program": "dft", "energy_above_hull_meV_per_atom": 44, "magnetic_order": "none"}, "notes_on_the_results": {"notes": ["Where the asymmetry is near 1, Vzz's sign and axis say little.", "The remaining notes are on the crystal's structure and ground state.", "Another structure of this formula, one from Alexandria in space group Pmn2_1, lies 15 meV per atom below the crystal."]}, "run_times": {"this_property": ["r²SCAN+rVV10 single point with electric field gradients (8 atoms, 144 k-points): 14 s on 4 vCPUs (AMD EPYC)."]}}